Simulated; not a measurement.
{"formula": "Sr2AlUO6", "space_group": "Fm-3m", "property": "band gap", "method": {"name": "HSE06, without phonons or spin–orbit coupling", "program": "dft", "known_error": "We have no test on such magnets, and in our tests on four magnetic dioxides of actinides HSE06 missed the measured gap by 0.3 eV on average."}, "notes": ["Whether the gap is direct is judged in the zone of the magnetic cell, which is twice as large as the crystal's primitive cell and folds its bands.", "Spin–orbit coupling, which is left out, splits a partly filled f shell, and may change this gap markedly.", "The remaining notes are on the crystal's structure and ground state.", "The ground state's moments on uranium are the spins alone, without the orbital moments that spin–orbit coupling brings. The real moments on uranium, and their order, may be quite different, or they may vanish.", "r²SCAN+U can choose the wrong magnetic order, or give one to a crystal that really has none."], "caution": "The crystal's structure or ground state is in some doubt; see the notes after the results.", "structure": {"cell": {"a": 8.082}, "sites": [["Sr", "8c", 0.25, 0.25, 0.25], ["Al", "4a", 0, 0, 0], ["U", "4b", 0.5, 0.5, 0.5], ["O", "24e", 0.2365, 0, 0]], "relaxed_in": "r²SCAN+U (U = 1 eV on uranium)", "starting_structure": "a calculated one from the Alexandria database"}, "values": {"band_gap_eV": 4.23, "gap_type": "direct", "least_direct_gap_eV": 4.23, "band_gap_with_spin_orbit_eV": null, "sizes_of_the_largest_moments_within_atomic_spheres_μB": {"U": 0.85}}, "ground_state": {"method": "r²SCAN+U", "program": "dft", "energy_above_hull_meV_per_atom": 25, "band_gap_eV": 2.98, "band_gap_with_spin_orbit_eV": 2.68, "magnetic_order": "antiferromagnetic", "kind_of_order_is_decided_in_this_method": false}, "notes_on_the_results": {"notes": ["HSE06 with spin–orbit coupling isn't set up here for magnets. The change that the coupling makes in r²SCAN+U would leave a gap of 3.93 eV, but what it does to this partly filled shell there needn't hold in HSE06.", "The remaining notes are on the crystal's structure and ground state.", "The magnetic order is undecided, since the lowest states are too close to rank with confidence.", "The gap depends on the order: in r²SCAN+U and on the same k-points, another state, with a net moment of 1.0 μB per formula unit, has a gap that is 0.11 eV narrower."]}, "run_times": {"this_property": ["HSE06 single point with band energies, 2 runs (20 atoms, 32 k-points, bands at 1 k-point, spin-polarised): 93 s to 2.0 min each on 16 vCPUs (Intel Xeon).", "PBEsol+U single point, 2 runs (20 atoms, 16 k-points, spin-polarised): 6 to 7 s each on 4 vCPUs (AMD EPYC).", "PBEsol+U search for the lowest filling of the orbitals (20 atoms, 16 k-points, spin-polarised, light settings): 4 s on 4 vCPUs (AMD EPYC).", "Together these used 58 vCPU-minutes."]}}